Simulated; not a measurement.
{"formula": "TiBr2", "space_group": "P-3m1", "property": "relaxed structure and ground state", "method": {"name": "optB86b-vdW", "program": "VASP 6.6.1", "in_general": "The crystal is relaxed with density functional theory in VASP, a plane-wave PAW code, using optB86b-vdW, a nonlocal van der Waals functional, with spin. DFT starts from a learned potential's guess (PET-MAD or PET-OMat) where that lies near the starting structure, and from the starting structure too where the guess goes far. A few collinear magnetic orders are tried wherever a moment survives, and the relaxation keeps the starting symmetry unless such an order lowers it. All this is at 0 K, for perfectly ordered crystals, without zero-point energy, spin–orbit coupling or a Hubbard U. VASP gives the energies, forces and stresses, and our own optimiser moves the atoms and the cell, with the stress corrected for the finite cutoff.", "caveats": ["The ground state's runs didn't search the filling of the open d or f shell, so a state of lower energy, perhaps with a gap, may have been missed."]}, "caution": "Some of these results are doubtful; see the notes after them.", "values": {"volume_Å3_per_atom": 24.33, "density_g_per_cm3": 4.72, "formation_energy_eV_per_atom": -1.11, "band_gap_eV": 0.0, "magnetic_order": "antiferromagnetic", "net_spin_moment_μB_per_formula_unit": 0.0, "largest_atomic_spin_moment_μB": 1.27}, "structure": {"cell": {"a": 3.603, "c": 6.494}, "sites": [["Ti", "1a", 0, 0, 0], ["Br", "2d", "1/3", "2/3", 0.2517]], "relaxed_in": "optB86b-vdW", "starting_structure": "a calculated one from the Materials Project", "before_relaxation": {"space_group": "P-3m1", "cell": {"a": 3.881, "c": 6.424}, "sites": [["Ti", "1a", 0, 0, 0], ["Br", "2d", "1/3", "2/3", 0.2349]]}}, "measured": ["Measured at an unlisted temperature: a = 3.629 Å and c = 6.492 Å (Ehrlich et al., Zeitschrift für anorganische und allgemeine Chemie 312, 80, 1961; COD 1535971). The relaxed volume is 1.4% smaller. Only the cell is compared, since that entry's coordinates are uncertain."], "notes_on_the_results": {"notes": ["Relaxed TiBr₂: space group P-3m1, 3 atoms in the primitive cell, 24.33 Å³ per atom, 4.72 g/cm³", "Neighbours: Ti has 6 Br at 2.65 Å [TiBr₆ octahedron, angles 86 to 94°]. Br has 3 Ti at 2.65 Å. The shortest Ti–Ti distance is 3.60 Å.", "The strongest bonds, judged by their lengths, form layers, and the shortest contact between those is Br–Br at 3.84 Å.", "DFT ends in this structure both from the starting structure and from a learned potential's guess.", "Formation energy: −1.110 eV per atom, from ω-Ti (space group P6/mmm; optB86b-vdW puts this form 11 meV per atom lower than hcp Ti) and solid Br₂ (space group Cmce).", "Magnetism: antiferromagnetic, with no net moment. Spins are opposed in 2/3 of the Ti–Ti pairs at 3.60 Å. The moments within atomic spheres, whose radii are about 0.4 of each atom's shortest bond and so grow with it, are Ti ±1.27 μB.", "This is the lowest state found from 23 collinear starts. On one structure close to the final one, rougher runs with fewer k-points give the states these energies in meV per Ti, by the share of Ti–Ti pairs that are opposed: this order (2/3 at 3.60 Å, 1/3 at 6.24 Å and all at 6.49 Å), −103; 2/3 at 3.60 Å, 2/3 at 6.24 Å and all at 6.49 Å, −87; 2/3 at 3.60 Å, 2/3 at 6.24 Å and none at 6.49 Å, −85; none at 3.60 Å, none at 6.24 Å and all at 6.49 Å, −42; parallel (0.4 μB on Ti), 0. With each relaxed and with the full k-points, this state lies 79 meV per Ti below parallel spins.", "By our own fit to the orders' energies, the Ti–Ti pairs at 3.60 Å favour opposed spins, yet this order has 1/3 of them parallel. So a non-collinear order, which this search leaves out, is likely to be lower on the undistorted crystal, although this order's distortion can make up for that.", "This order strains the crystal by up to 1.2% and shifts atoms by up to 0.09 Å, which is averaged out in the structure above. Before that averaging, Ti has 6 Br (4 at 2.63 and 2 at 2.68 Å).", "Band gap (optB86b-vdW): none, so it is a metal. The density of states at the Fermi level, averaged over about 0.1 eV, is 0.62 per eV per atom."]}, "run_times": {"this_calculation": ["VASP, optB86b-vdW single point, 35 runs (light settings): from 13 s (3 atoms, 243 k-points) to 3.5 min (12 atoms, 64 k-points, spin-polarised) on 16 vCPUs, summing to 39 min.", "The learned potential PET-OMat, finite-difference Hessian to precondition DFT's relaxation, 15 runs: from 7 s to 15 s (both of those: 3 atoms) on 4 vCPUs (Intel Xeon), summing to 2.4 min.", "VASP, optB86b-vdW relaxation, 15 runs (spin-polarised): from 3.1 min (3 atoms, 375 k-points, 5 steps) to 37 min (12 atoms, 512 k-points, 3 steps) on 16 vCPUs, summing to 2.8 h.", "VASP, optB86b-vdW single point with band energies (12 atoms, 512 k-points, bands at 121 k-points, spin-polarised): 25 min on 16 vCPUs (AMD EPYC).", "Together these used 63 vCPU-hours."]}}